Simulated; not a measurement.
{"material": "amorphous MgSrO₂ on 4H-SiC", "family": "amorphous insulators on GaN and silicon carbide", "design": {"channel": "4H-SiC", "host": "Mg", "guest": "Sr", "share": 0.5, "nitrogen": 0}, "what": "one cell of amorphous MgSrO₂", "formula": "Mg29Sr29O58", "method": "Quenched from the melt with the learned potential PET-MAD, which also gave the vibrations, and relaxed with its cell in r²SCAN (our DFT code). The gap with vibrations is from one snapshot, so its difference from the gap at rest is noisy. A gap is at Γ. It passes over one filled level for every 20 anions, and up to as many empty ones that are spread over fewer than ten atoms. The optical permittivity is from r²SCAN in VASP.", "check_against_measurements": {"summary": "Barriers for holes were compared with 18 photoemission values from three groups, mostly of simple oxides on GaN. A change of insulator within one group's values was 0.63 eV off, against 1.03 eV for predicting no change, but among the metal oxides alone it was hardly better than predicting no change. Barriers for electrons failed the same check (1.6 eV off, no better than no change), and oxynitrides, the interface's own dipole and the other properties are unchecked.", "properties": {"barrier for holes": {"bar": "missed, with an error in a change of 0.63 eV, where 0.5 was allowed and predicting no change gives 1.03", "least_change_taken_as_resolved": "0.65 eV"}}, "failed": {"barrier for electrons": "an error in a change of 1.63 eV, against a bar of 0.50 and 1.60 for predicting no change"}}, "known_limit": "Against 12 measured cases on GaN and SiC, ten of this method's conduction edges were within about 0.8 eV, as often high as low. MgO's was about 3 eV too low, and that of an oxide of Al and Ti 1.5 eV too high. So a change in the barrier for electrons between insulators was no better than predicting none.", "caveats": ["By our own rule, a cell is partly crystallised if its cations' strongest Bragg peak is over half a perfect crystal's. Glassy ones have 0.15 to 0.4 of it, and some lie between.", "The hybrid's gaps of these glasses can miss those of real films by about 2 eV either way. Silica's is 9.9 eV against a measured 8.9 (Afanas'ev and Stesmans, 2000), and MgO's barriers on GaN are 2.3 eV for holes and 0.1 for electrons, against a measured 1.2 and 2.8 (Supardan and colleagues, 2019)."], "quench_ps": 13.8, "partly_crystallised": false, "density_g_cm3": 3.699, "optical_permittivity_zz": 3.11, "gap_ev": {"r2scan": 2.831, "hse06": 3.761, "dielectric_dependent_pbe0": 5.105, "dielectric_dependent_pbe0_with_vibrations": 5.044}, "cations": {"Mg": {"anions_around": 4.034, "median_bond_angstrom": 1.987}, "Sr": {"anions_around": 5.483, "median_bond_angstrom": 2.527}}, "largest_force_left_ev_angstrom": 0.02, "structure_from_learned_potential": {"lattice_angstrom": [[12.311, 0.0, 0.0], [0.0, 12.311, 0.0], [0.0, 0.0, 12.311]], "sites_fractional": [["Mg", 0.7082, 0.9577, 0.5658], ["O", 0.8015, 0.4716, 0.9266], ["O", 0.5809, 0.5068, 0.5417], ["Sr", 0.5478, 0.4689, 0.7216], ["O", 0.8335, 0.5738, 0.5265], ["Sr", 0.3066, 0.8531, 0.0547], ["Mg", 0.5009, 0.217, 0.9061], ["Mg", 0.7992, 0.0792, 0.3336], ["O", 0.3919, 0.3831, 0.6545], ["Sr", 0.5223, 0.042, 0.1885], ["O", 0.8019, 0.9547, 0.4358], ["O", 0.6645, 0.1346, 0.2847], ["Sr", 0.5871, 0.7655, 0.7959], ["Sr", 0.1652, 0.9622, 0.6135], ["Sr", 0.4976, 0.6553, 0.2247], ["O", 0.2684, 0.6523, 0.0738], ["O", 0.741, 0.8927, 0.0892], ["Sr", 0.935, 0.9062, 0.1102], ["Sr", 0.0553, 0.296, 0.5155], ["O", 0.1072, 0.7279, 0.4299], ["Mg", 0.6987, 0.5396, 0.442], ["Mg", 0.7816, 0.8783, 0.9255], ["O", 0.1955, 0.6923, 0.8177], ["O", 0.4413, 0.6304, 0.7611], ["Mg", 0.1829, 0.599, 0.9471], ["Mg", 0.8618, 0.3201, 0.3124], ["O", 0.6379, 0.9294, 0.8897], ["O", 0.5868, 0.306, 0.0243], ["O", 0.0487, 0.3654, 0.9094], ["O", 0.4315, 0.4771, 0.1503], ["O", 0.5015, 0.2539, 0.4288], ["O", 0.3129, 0.8241, 0.6334], ["Sr", 0.8258, 0.7242, 0.6494], ["Sr", 0.0148, 0.874, 0.3627], ["Mg", 0.4318, 0.3338, 0.0796], ["Sr", 0.123, 0.6861, 0.6165], ["O", 0.2027, 0.5639, 0.2963], ["O", 0.786, 0.7342, 0.8517], ["O", 0.303, 0.0979, 0.605], ["Mg", 0.7447, 0.6176, 0.9508], ["Mg", 0.2051, 0.3582, 0.97], ["O", 0.7384, 0.3974, 0.3715], ["Sr", 0.9629, 0.5807, 0.3822], ["O", 0.8295, 0.0216, 0.6642], ["O", 0.9982, 0.8331, 0.6703], ["O", 0.4946, 0.0842, 0.0077], ["Mg", 0.703, 0.339, 0.9122], ["Mg", 0.9768, 0.163, 0.1576], ["O", 0.6009, 0.2923, 0.7888], ["Sr", 0.2715, 0.5079, 0.7168], ["Mg", 0.9563, 0.4969, 0.8705], ["Mg", 0.3941, 0.8934, 0.2951], ["Mg", 0.2753, 0.5123, 0.1641], ["Sr", 0.9725, 0.419, 0.0902], ["O", 0.8847, 0.1912, 0.4236], ["Mg", 0.3465, 0.1264, 0.0635], ["O", 0.4678, 0.0933, 0.7859], ["O", 0.8595, 0.2644, 0.1628], ["Mg", 0.9315, 0.487, 0.6212], ["Mg", 0.0809, 0.0158, 0.9235], ["Mg", 0.5726, 0.1147, 0.4176], ["O", 0.0254, 0.5958, 0.9921], ["Mg", 0.9493, 0.9625, 0.7468], ["O", 0.9052, 0.3306, 0.6417], ["O", 0.1179, 0.1709, 0.2472], ["Sr", 0.4636, 0.2127, 0.6296], ["O", 0.0278, 0.0739, 0.0514], ["O", 0.2341, 0.0309, 0.9794], ["O", 0.2951, 0.5798, 0.515], ["O", 0.625, 0.8312, 0.6124], ["O", 0.0484, 0.0401, 0.4814], ["O", 0.3415, 0.2574, 0.9604], ["O", 0.2777, 0.4808, 0.9078], ["O", 0.4194, 0.836, 0.8894], ["O", 0.2255, 0.3363, 0.4036], ["Sr", 0.0028, 0.7397, 0.8534], ["Mg", 0.4863, 0.98, 0.8924], ["O", 0.9258, 0.0397, 0.2522], ["Sr", 0.9499, 0.2312, 0.8106], ["Sr", 0.4157, 0.4228, 0.4682], ["Sr", 0.4838, 0.6912, 0.525], ["O", 0.07, 0.4894, 0.5401], ["O", 0.0009, 0.3942, 0.3089], ["Sr", 0.3219, 0.1604, 0.3517], ["Sr", 0.2723, 0.1356, 0.8048], ["O", 0.4161, 0.2195, 0.1877], ["O", 0.6352, 0.6571, 0.3558], ["O", 0.7861, 0.2016, 0.9019], ["O", 0.9371, 0.9209, 0.9026], ["O", 0.385, 0.7526, 0.3581], ["Sr", 0.589, 0.322, 0.258], ["O", 0.1208, 0.8735, 0.1675], ["Sr", 0.7281, 0.1453, 0.0696], ["Sr", 0.4433, 0.96, 0.5887], ["Mg", 0.2539, 0.6821, 0.3955], ["Mg", 0.3343, 0.7582, 0.7757], ["O", 0.1736, 0.3951, 0.1219], ["O", 0.4942, 0.8457, 0.1624], ["Sr", 0.0943, 0.684, 0.1744], ["O", 0.0749, 0.0656, 0.7729], ["Mg", 0.8986, 0.0538, 0.5272], ["O", 0.9146, 0.7396, 0.2583], ["Mg", 0.1609, 0.0293, 0.1446], ["Mg", 0.6003, 0.8315, 0.0433], ["Sr", 0.4298, 0.5893, 0.9664], ["Mg", 0.0184, 0.118, 0.3541], ["O", 0.9614, 0.5849, 0.7394], ["O", 0.317, 0.0077, 0.1966], ["O", 0.465, 0.0027, 0.3875], ["O", 0.6281, 0.0969, 0.5653], ["Mg", 0.1887, 0.4873, 0.4365], ["Sr", 0.7373, 0.2946, 0.5401], ["O", 0.6083, 0.675, 0.0043], ["Sr", 0.737, 0.8062, 0.2935], ["Mg", 0.1439, 0.3326, 0.2641], ["Sr", 0.679, 0.0997, 0.7723]]}, "structure_after_r2scan": {"lattice_angstrom": [[11.897, -0.045, -0.272], [-0.045, 12.559, -0.133], [-0.272, -0.133, 12.549]], "sites_fractional": [["Mg", 0.7075, 0.9602, 0.5743], ["O", 0.7985, 0.477, 0.9246], ["O", 0.6157, 0.5, 0.5518], ["Sr", 0.5564, 0.4725, 0.7238], ["O", 0.854, 0.5851, 0.5151], ["Sr", 0.3001, 0.8411, 0.0359], ["Mg", 0.4962, 0.2247, 0.9096], ["Mg", 0.8061, 0.0821, 0.3341], ["O", 0.3956, 0.3887, 0.6442], ["Sr", 0.5396, 0.0228, 0.1857], ["O", 0.7915, 0.9807, 0.4472], ["O", 0.6675, 0.1361, 0.2836], ["Sr", 0.5859, 0.7786, 0.7736], ["Sr", 0.1596, 0.9579, 0.6271], ["Sr", 0.4438, 0.6526, 0.2384], ["O", 0.2793, 0.6407, 0.0806], ["O", 0.7132, 0.8886, 0.0686], ["Sr", 0.9193, 0.9085, 0.1143], ["Sr", 0.0712, 0.3082, 0.507], ["O", 0.1, 0.7419, 0.4504], ["Mg", 0.7115, 0.5407, 0.4356], ["Mg", 0.7668, 0.8834, 0.9178], ["O", 0.2007, 0.7106, 0.843], ["O", 0.4489, 0.6266, 0.7829], ["Mg", 0.1878, 0.5983, 0.9483], ["Mg", 0.8757, 0.3202, 0.3183], ["O", 0.6488, 0.9502, 0.8382], ["O", 0.5845, 0.3159, 0.0271], ["O", 0.0428, 0.3635, 0.8994], ["O", 0.4213, 0.4648, 0.1604], ["O", 0.532, 0.2588, 0.44], ["O", 0.3183, 0.8246, 0.659], ["Sr", 0.82, 0.711, 0.6537], ["Sr", 0.9531, 0.8625, 0.4041], ["Mg", 0.4263, 0.3256, 0.0885], ["Sr", 0.1216, 0.6968, 0.632], ["O", 0.2021, 0.5818, 0.2978], ["O", 0.7699, 0.7319, 0.8563], ["O", 0.2959, 0.0917, 0.6018], ["Mg", 0.7419, 0.6185, 0.9539], ["Mg", 0.1997, 0.3591, 0.9674], ["O", 0.7498, 0.4032, 0.3656], ["Sr", 0.9803, 0.586, 0.3769], ["O", 0.8313, 0.0496, 0.6671], ["O", 0.982, 0.8316, 0.6777], ["O", 0.5118, 0.0871, 0.0114], ["Mg", 0.6998, 0.347, 0.9155], ["Mg", 0.9843, 0.1555, 0.1755], ["O", 0.5915, 0.3037, 0.7972], ["Sr", 0.2755, 0.5091, 0.7101], ["Mg", 0.957, 0.4989, 0.8645], ["Mg", 0.3879, 0.899, 0.2872], ["Mg", 0.2624, 0.5053, 0.1684], ["Sr", 0.9564, 0.4, 0.0684], ["O", 0.9005, 0.1943, 0.4214], ["Mg", 0.3528, 0.1184, 0.0616], ["O", 0.4602, 0.1087, 0.7981], ["O", 0.8673, 0.2605, 0.172], ["Mg", 0.9488, 0.4939, 0.6148], ["Mg", 0.0663, 0.0155, 0.9285], ["Mg", 0.5819, 0.1114, 0.4212], ["O", 0.0254, 0.5921, 0.9882], ["Mg", 0.9357, 0.964, 0.7489], ["O", 0.9147, 0.3416, 0.6302], ["O", 0.1218, 0.1761, 0.2702], ["Sr", 0.4521, 0.2096, 0.6313], ["O", 0.0229, 0.0733, 0.0603], ["O", 0.2334, 0.0278, 0.9736], ["O", 0.3223, 0.5874, 0.5029], ["O", 0.6407, 0.819, 0.5987], ["O", 0.0405, 0.0228, 0.4925], ["O", 0.3349, 0.2548, 0.9665], ["O", 0.2727, 0.4776, 0.901], ["O", 0.4523, 0.837, 0.9105], ["O", 0.2495, 0.3492, 0.3943], ["Sr", 0.9998, 0.7465, 0.8664], ["Mg", 0.5022, 0.9901, 0.8894], ["O", 0.9344, 0.0271, 0.2628], ["Sr", 0.9455, 0.2316, 0.7918], ["Sr", 0.4364, 0.4232, 0.4662], ["Sr", 0.5055, 0.6886, 0.5094], ["O", 0.0991, 0.4981, 0.5507], ["O", 0.0155, 0.3995, 0.333], ["Sr", 0.328, 0.1627, 0.3375], ["Sr", 0.2639, 0.1313, 0.8123], ["O", 0.4238, 0.2093, 0.1859], ["O", 0.6134, 0.6361, 0.3513], ["O", 0.7922, 0.2194, 0.9062], ["O", 0.9242, 0.9242, 0.9015], ["O", 0.3757, 0.781, 0.3782], ["Sr", 0.597, 0.3167, 0.258], ["O", 0.1104, 0.858, 0.0965], ["Sr", 0.7246, 0.1557, 0.0618], ["Sr", 0.4305, 0.9502, 0.5571], ["Mg", 0.248, 0.6979, 0.4109], ["Mg", 0.3454, 0.7555, 0.7948], ["O", 0.1618, 0.3884, 0.1219], ["O", 0.4837, 0.8289, 0.1678], ["Sr", 0.0862, 0.6868, 0.1603], ["O", 0.0678, 0.0625, 0.7795], ["Mg", 0.8965, 0.0777, 0.5336], ["O", 0.9084, 0.737, 0.2471], ["Mg", 0.1618, 0.0091, 0.1228], ["Mg", 0.5672, 0.8094, 0.035], ["Sr", 0.4445, 0.5562, 0.9793], ["Mg", 0.0341, 0.1006, 0.3676], ["O", 0.9667, 0.5882, 0.74], ["O", 0.3138, 0.9993, 0.1848], ["O", 0.4628, 0.0124, 0.3729], ["O", 0.599, 0.0769, 0.5744], ["Mg", 0.2058, 0.4943, 0.4324], ["Sr", 0.7291, 0.3201, 0.5322], ["O", 0.6204, 0.6597, 0.0444], ["Sr", 0.7089, 0.7366, 0.2204], ["Mg", 0.1445, 0.3327, 0.267], ["Sr", 0.6747, 0.1199, 0.7645]]}, "run_times": ["r²SCAN and HSE06 on the channel's crystal in our DFT code (8 atoms): 8 s on 16 vCPUs (Intel Xeon).", "melt, quench and vibrations of the glass with PET-MAD, 6 runs (116 atoms): 2,060 to 2,735 s each on 4 vCPUs (AMD EPYC).", "r²SCAN relaxation of the glass in our DFT code, 6 runs (116 atoms): 131 to 851 s each on 16 vCPUs (AMD EPYC).", "levels of the glass in our DFT code, once with HSE06 and twice with dielectric-dependent PBE0, 6 runs (116 atoms): 345 to 571 s each on 16 vCPUs (AMD EPYC, Intel Xeon).", "melt and quench of the insulator on the channel with PET-MAD, 10 runs (288 atoms): 709 to 2,894 s each on 16 vCPUs (AMD EPYC, Intel Xeon).", "r²SCAN relaxation of the stack in our DFT code, 10 runs (384 atoms): 237 to 1,064 s each on 16 vCPUs (AMD EPYC, Intel Xeon)."]}